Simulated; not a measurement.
{"formula": "NiS2", "space_group": "Pa-3", "property": "the elastic constants, and the bulk, shear and Young's moduli", "method": {"name": "small strains, starting from the crystal as relaxed in RPBE", "program": "our DFT code", "run_in": "RPBE", "as_run": ["Our DFT code strained the relaxed crystal, in RPBE."], "in_general": "The cell is strained slightly along each independent direction, its atoms are relaxed, and the elastic constants are read from the stresses, in the ground state's own method and magnetic order. The moduli are Hill's means for a dense polycrystal at 0 K. They say how a perfect crystal gives at first, and nothing of when it yields or breaks. Our DFT code, VASP or ABINIT gives the forces and stresses, and our own scripts fit the constants to them. Outside our DFT code they also relax the atoms, and they correct VASP's stress for its cutoff.", "caveats": ["The ground state's runs didn't search the filling of the open d or f shell, so a state of lower energy, perhaps with a gap, may have been missed."]}, "notes": ["Our DFT code strained the relaxed crystal, in RPBE."], "values": {"bulk_modulus_in_GPa": 80, "shear_modulus_in_GPa": 48, "Young's_modulus_in_GPa": 119}, "structure": {"cell": {"a": 5.716}, "sites": [["Ni", "4a", 0, 0, 0], ["S", "8c", 0.3942, 0.3942, 0.3942]], "relaxed_in": "RPBE", "starting_structure": "a measured one from the Crystallography Open Database"}, "notes_on_the_results": {"notes": ["Elastic constants in GPa (atoms relaxed under strains of about 2%, averaged over magnetic domains): C₁₁ = 133, C₁₂ = 52.8, C₄₄ = 53.5.", "A polycrystal, by Hill's mean: bulk modulus 79.5 GPa, shear modulus 47.7 GPa, Young's modulus 119 GPa, Poisson's ratio 0.25."]}, "run_times": {"this_calculation": ["Our DFT code, RPBE relaxation in a fixed cell for the elastic constants, 7 runs (12 atoms, 12×12×12 k-mesh, spin-polarised): from 2.1 min (3 steps) to 15 min (4 steps) on 16 vCPUs, summing to 49 min."]}}